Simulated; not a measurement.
{"formula": "BaYAlSe4", "space_group": "P2_1/m", "property": "dielectric response", "method": {"name": "r²SCAN perturbation theory for the field, and r²SCAN+rVV10 finite displacements for the vibrations, at 0 K", "program": "dft", "known_error": "In our tests against measurements, in r²SCAN, electronic permittivities of main-group and closed-shell compounds were typically 4% too high (65 crystals)."}, "notes": ["The indices and the reflectance, at normal incidence, hold well below the gap and above the vibrations, and the polarisability is by Clausius and Mossotti's relation. A single permittivity is a mean over directions, and the single index and the reflectance follow from the mean electronic permittivity. The principal indices are listed lowest first, and the birefringence is their spread.", "Tensors have x along a and y in the plane of a and b, and a Born tensor is that of the atom at its site's listed position, with a row for each direction of the field. An element's sites are numbered in the structure's order.", "The listed frequencies are harmonic, at Γ and transverse, with each degenerate set given once, and a negative one is imaginary. Stability away from Γ wasn't calculated.", "The remaining notes are on the crystal's structure and ground state.", "The gap in r²SCAN+rVV10 is typically 20 to 30% too narrow, by our tests."], "caution": "Some of these results are doubtful; see the notes after them.", "structure": {"cell": {"a": 6.741, "b": 6.951, "c": 8.671, "beta": 107.77}, "sites": [["Ba", "2e", 0.2454, 0.25, 0.0595], ["Y", "2e", 0.2265, 0.25, 0.5544], ["Al", "2e", 0.7703, 0.25, 0.6762], ["Se", "2e", 0.5531, 0.25, 0.4098], ["Se", "2e", 0.5766, 0.25, 0.86], ["Se", "4f", 0.012, 0.508, 0.7207]], "relaxed_in": "r²SCAN+rVV10", "starting_structure": "a calculated one from the Alexandria database"}, "values": {"static_permittivity": null, "electronic_permittivity": 5.79, "ionic_permittivity": null, "refractive_index": 2.41, "principal_refractive_indices": [2.355, 2.415, 2.447], "birefringence": 0.092, "reflectance_below_the_gap": 0.17, "electronic_polarisability_Å3_per_formula_unit": 28.4, "static_permittivity_tensor": null, "electronic_permittivity_tensor": [[5.95, 0, -0.13], [0, 5.83, 0], [-0.13, 0, 5.59]], "born_charges_e": [{"site": "Ba", "mean": 2.99, "tensor": [[2.54, 0, -0.09], [0, 2.48, 0], [-0.26, 0, 3.96]]}, {"site": "Y", "mean": 3.58, "tensor": [[4.2, 0, -0.37], [0, 3.52, 0], [-0.01, 0, 3.02]]}, {"site": "Al", "mean": 2.17, "tensor": [[2.65, 0, 0.15], [0, 2.06, 0], [-0.17, 0, 1.81]]}, {"site": "Se1", "mean": -2.25, "tensor": [[-2.45, 0, -0.29], [0, -1.9, 0], [-0.29, 0, -2.4]]}, {"site": "Se2", "mean": -2.24, "tensor": [[-2.7, 0, 0.26], [0, -1.63, 0], [0.45, 0, -2.38]]}, {"site": "Se3", "mean": -2.13, "tensor": [[-2.12, 0.29, 0.17], [0.27, -2.26, 0.21], [0.14, 0.15, -2.01]]}], "infrared_active_frequencies_cm-1": [-54, 54, 70, 76, 102, 102, 105, 114, 134, 142, 143, 155, 181, 193, 226, 344, 397, 410], "permittivity_that_each_adds": null, "other_optical_frequencies_cm-1": [27, 64, 65, 72, 77, 80, 81, 91, 103, 119, 123, 124, 135, 148, 159, 176, 184, 225, 347, 394, 411], "highest_polar_longitudinal_frequency_cm-1": 425}, "ground_state": {"method": "r²SCAN+rVV10", "program": "dft", "energy_above_hull_meV_per_atom": 64, "magnetic_order": "none"}, "notes_on_the_results": {"notes": ["The static permittivity is too unsure to count as a result. A vibration at Γ is imaginary, at 54i cm⁻¹, so in r²SCAN+rVV10 the crystal would distort, unless zero-point motion or heat holds it. The ions' response holds only at a minimum. Moving the atoms along the vibration at 54i cm⁻¹ would lower the space group to P2_1. From the electrons and the real vibrations alone, the static permittivity would be 10.9 along b, and from 11.6 to 12.8 in the plane of a and c, with a mean of 11.8. That leaves out a polar vibration that came out imaginary or at zero, so a real crystal's value may be far higher for a field along that vibration's dipole.", "The lowest optical vibration's kinetic energy is 80% Se and 17% Y, and the highest one's 84% Al and 14% Se.", "By site, the lowest vibration's kinetic energy is 71% Se1 and 17% Y.", "The structure's symmetry forbids piezoelectricity."]}, "run_times": {"this_property": ["r²SCAN+rVV10 finite-difference Γ-point phonons with their ground state (14 atoms, 40 k-points): 62 s on 16 vCPUs (AMD EPYC).", "r²SCAN DFPT permittivity and Born charges with their ground state (14 atoms, 40 k-points, further k-points of its own for the field's response): 45 s on 16 vCPUs (AMD EPYC).", "Together these used 29 vCPU-minutes."]}}